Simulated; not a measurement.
{"formula": "Sc2Pt4GaAl", "space_group": "Amm2", "property": "Bader charges", "method": {"name": "r²SCAN, with Bader's analysis of the density", "program": "our DFT code", "known_error": "In our tests on over 100 crystals, our DFT code's and VASP's mean charges of an element differed by 0.01 e in the median, and by about 0.3 e at most, in perchlorates, where our DFT code's match a calculation with all the electrons."}, "notes": ["Sites are numbered by element in the order of the structure's list, and are given only where an element's atoms differ by 0.05 e or more.", "A Bader charge is not an oxidation state: in a salt it's usually smaller, and in an alloy it also counts how the atoms share the space.", "Our own script averages the atoms' charges, and gives any maximum of the density on a bond between two like atoms of a non-metal or metalloid to those atoms.", "Electrons between the atoms, as in an electride, count as an atom's unless the density has a maximum there.", "The values leave out spin–orbit coupling."], "values": {"mean_charges_e": {"Sc": 1.71, "Pt": -1.47, "Ga": 0.5, "Al": 1.96}, "charges_of_unlike_sites_e": {"Pt1": -1.42, "Pt2": -1.52}, "mean_basin_volumes_Å3": {"Sc": 10.1, "Pt": 23.3, "Ga": 12.5, "Al": 5.9}}, "structure": {"cell": {"a": 7.186, "b": 3.454, "c": 10.638}, "sites": [["Sc", "2a", 0, 0, 0], ["Sc", "2b", 0.5, 0, 0.0682], ["Pt", "4c", 0.2059, 0, 0.6614], ["Pt", "4c", 0.2987, 0, 0.4038], ["Ga", "2a", 0, 0, 0.276], ["Al", "2b", 0.5, 0, 0.7934]], "relaxed_in": "r²SCAN", "starting_structure": "a calculated one from the Open Quantum Materials Database"}, "ground_state": {"method": "r²SCAN", "program": "our DFT code", "energy_above_hull_meV_per_atom": 37, "magnetic_order": "none"}, "run_times": {"this_property": ["Our DFT code, r²SCAN single point with Bader charges (8 atoms, 750 k-points): 58 s on 4 vCPUs (AMD EPYC)."]}}